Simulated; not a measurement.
{"formula": "V3Rh4Ge", "space_group": "P2_1", "property": "magnetic ground state among collinear orders", "method": {"name": "r²SCAN", "program": "dft", "known_error": "On metals of V to Ni other than oxides and halides in our tests, it told rightly whether a magnet has a net moment or is an antiferromagnet in 82 of 96, made strong magnets' net moments 14% too large on average, and gave moments to 13 of 22 that have no magnetic order. Its competing phases and elements may have used any of our builds. Put on one zero, their energies agreed within 0.13 meV per atom in nine of ten, but about one magnetic run in fifty ended in another state."}, "notes": ["The moments are spins alone, and a site's is that within a sphere whose radius is about 0.4 of its atom's shortest bond.", "A label such as V3 counts that element's sites, in the structure's order.", "Plain r²SCAN's moments in the antiferromagnetic metals that we tested were about right where the measured ones are large, but 1 to 2 μB too high where those are about 2 μB or less. Plain r²SCAN also gives moments, small or large, to many metals that have no magnetic order."], "caution": "Some of these results are doubtful; see the notes after them.", "values": {"magnetic_order": "antiferromagnetic", "kind_of_order_is_decided_in_this_method": true, "net_moment_μB_per_formula_unit": 0.0, "site_moments_μB": {"V3": [0.86, -0.86], "V1": [1.09, -1.09], "V2": [1.44, -1.44]}, "list_of_orders": [{"order": "the ground state's order (spins opposed in none of the V1–V3 pairs at 2.52 Å, none of the V1–V2 pairs at 2.73 Å, all at 2.84 Å, none of the V1–V3 pairs at 3.30 Å and all at 3.35 Å)", "energy_meV_per_magnetic_atom": -34}, {"order": "spins opposed in none of the V1–V3 pairs at 2.52 Å, none of the V1–V2 pairs at 2.73 Å, all at 2.84 Å, all of the V1–V3 pairs at 3.30 Å and none at 3.35 Å", "energy_meV_per_magnetic_atom": -29}, {"order": "spins opposed in none of the V1–V3 pairs at 2.52 Å, half of the V1–V2 pairs at 2.73 Å, half at 2.84 Å, all of the V1–V3 pairs at 3.30 Å and none at 3.35 Å", "energy_meV_per_magnetic_atom": -27}, {"order": "spins opposed in all of the V1–V3 pairs at 2.52 Å, none of the V1–V2 pairs at 2.73 Å, none at 2.84 Å, all of the V1–V3 pairs at 3.30 Å and all at 3.35 Å (0.5 to 1.4 μB on V)", "energy_meV_per_magnetic_atom": -4.9}, {"order": "parallel spins", "energy_meV_per_magnetic_atom": 0}]}, "structure": {"cell": {"a": 4.475, "b": 8.783, "c": 5.566, "beta": 90.01}, "sites": [["V", "2a", 0.065, 0, 0.0047], ["V", "2a", 0.0687, 0.0037, 0.4952], ["V", "2a", 0.4272, 0.2202, 0.0006], ["Rh", "2a", 0.0847, 0.7466, 0.2461], ["Rh", "2a", 0.0853, 0.7487, 0.755], ["Rh", "2a", 0.4244, 0.4664, 0.7551], ["Rh", "2a", 0.4247, 0.4678, 0.246], ["Ge", "2a", 0.4368, 0.2242, 0.4993]], "relaxed_in": "r²SCAN", "starting_structure": "a calculated one from the Alexandria database"}, "ground_state": {"method": "r²SCAN", "program": "dft", "energy_above_hull_meV_per_atom": 32}, "notes_on_the_results": {"notes": ["By their coarse meshes of k-points, the list's energies can be several meV off.", "The crystal's structure is within 0.1 Å of space group Pmc2_1.", "The crystal's relaxation began in space group Pmma with 16 atoms in the primitive cell, and didn't keep that symmetry.", "Spins are parallel out to 2.73 Å, and opposed in all of the V1–V2 pairs at 2.84 Å and in none of the V1–V3 pairs at 3.30 Å.", "This is the lowest state found from 55 collinear starts. The list's distances and energies, per V, are from rougher runs with fewer k-points, on one structure close to the final one. With the full k-points, this state lies 34 meV per V below parallel spins. The list leaves out further states, from −23 up.", "Parallel spins gain 103 meV per V when they are put on this order's own structure, with no atom moved, though the final run after their relaxation ends in another state. The comparison of the orders is with that state."]}}